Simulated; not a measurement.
{"formula": "Sr2Cu3O4I2", "space_group": "I4/mmm", "property": "Bader charges", "method": {"name": "r²SCAN+U (U = 3 eV on Cu), with Bader's analysis of the density", "program": "our DFT code", "known_error": "In our tests on over 100 crystals, our DFT code's and VASP's mean charges of an element differed by 0.01 e in the median, and by about 0.3 e at most, in perchlorates, where our DFT code's match a calculation with all the electrons."}, "notes": ["A Bader charge is not an oxidation state: in a salt it's usually smaller, and in an alloy it also counts how the atoms share the space.", "Our own script averages the atoms' charges, and gives any maximum of the density on a bond between two like atoms of a non-metal or metalloid to those atoms.", "The values leave out spin–orbit coupling.", "The remaining notes are on the crystal's structure and ground state.", "In our tests on ten oxides and oxychlorides of divalent Cu, the gap in r²SCAN with a U missed measured ones by 0.4 eV on average, and was from 1.0 too narrow to 0.4 too wide.", "r²SCAN+U can choose the wrong magnetic order, or give one to a crystal that really has none."], "caution": "The crystal's structure or ground state is in some doubt; see the notes after the results.", "values": {"mean_charges_e": {"Sr": 1.58, "Cu": 1.12, "O": -1.25, "I": -0.76}, "mean_basin_volumes_Å3": {"Sr": 17.6, "Cu": 12.4, "O": 13.8, "I": 46.8}}, "structure": {"cell": {"a": 5.542, "c": 14.409}, "sites": [["Sr", "4e", 0, 0, 0.3812], ["Cu", "2a", 0, 0, 0], ["Cu", "4c", 0, 0.5, 0], ["O", "8h", 0.25, 0.25, 0], ["I", "4d", 0, 0.5, 0.25]], "relaxed_in": "r²SCAN+U (U = 3 eV on Cu)", "starting_structure": "a guess, made by putting other elements into a known structure and scaling its cell"}, "ground_state": {"method": "r²SCAN+U", "program": "our DFT code", "energy_above_hull_meV_per_atom": 12, "magnetic_order": "ferrimagnetic", "kind_of_order_is_decided_in_this_method": false}, "notes_on_the_results": {"notes": ["The remaining notes are on the crystal's structure and ground state.", "The magnetic order is undecided, since most of the net moment is that of Cu spins, alone or in chains or layers, on which the other spins' couplings largely cancel, and no order was obtained that differs only in that these alternate."]}, "run_times": {"this_property": ["Our DFT code, r²SCAN+U single point with Bader charges (11 atoms, 200 k-points, spin-polarised): 76 s on 4 vCPUs (Intel Xeon)."]}}